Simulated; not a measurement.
{"reaction": "[Ti(nPr)4]2 → 2 Ti(nPr)4", "what": "Splitting the dimer of tetrapropyltitanium, in the gas", "ligands": {"nPr": "propyl"}, "about": "Each species is calculated as one uncharged molecule in vacuum, in its lowest form found, whatever its form in a real solid, liquid or vapour. Molecules are chosen to fill series, and some have never been made.", "series": ["Splitting the dimer of M(nPr)4, in the gas", "Splitting the dimer of TiZ4, in the gas"], "method": {"program": "The DFT code, in Gaussian basis sets, with all electrons and scalar relativity (X2C).", "structures": "Shapes, conformers and spins were searched with the learned potential OrbMol-v2. The lowest few of each spin were then relaxed in PBE0-D3(BJ), which also gave the harmonic vibrations. That used x2c-TZVPPall on C and H, and the energies' basis on other atoms.", "energies": "Single points on those structures, each with a search for lower electronic states, in x2c-TZVPPall (quadruple zeta from K on) with added diffuse functions, and with no counterpoise correction. Open shells are unrestricted, and so is a singlet where that lowers it. Each species has the spin that is lowest in ωB97M-V, which is the main method. ωB97M(2) is a double hybrid.", "thermal_terms": "An ideal gas at 1 bar, of rigid rotors with PBE0-D3(BJ)'s unscaled harmonic vibrations. The entropy of modes under about 100 cm⁻¹ is damped by Grimme's formula. Only one conformer counts, so entropies and free energies of floppy molecules are rough. All the methods share these terms, and the spin–orbit shift.", "charges_and_bond_orders": "Intrinsic charges and spin populations come from the DFT code's own form of intrinsic atomic orbitals, and bond orders are Wiberg–Mayer indices in similar orbitals.", "spin_orbit_coupling": "Only degenerate radicals' first-order lowering is counted, from their PBE0 orbitals, or for a free atom from the DFT code's built-in PBE atom."}, "check_against_measurements": "This reaction counts as unchecked, as the check had too few cases like it. On 20 measured enthalpies of splitting dimers (halides of Li, Na, K, Al, Ga, In, Sn and Fe, and Al2Me6), ωB97M-V is off by a mean of 5 kJ/mol (3.1%), and passes the marks that were set beforehand.", "check_of_the_search": "Of 139 random reactions that were searched again, with 2.5 times the effort and other random starts, 0 of 263 species and 2 of 32 saddles came out over 4 kJ/mol lower. The largest fall in a barrier was 41 kJ/mol (13%). The reaction enthalpies moved by a mean of 0.1 kJ/mol (0.04%). That leaves out 1 whose repeat hadn't ended.", "products_less_reactants": {"enthalpy_at_298_K_kJ_per_mol": {"ωB97M-V": 33.1, "PBE0-D3(BJ)": 34.5, "r²SCAN-D4": 29.6, "ωB97M(2)": 31.3}, "agreement": "The 4 values agree on its sign. They span 5 kJ/mol, or 15% of ωB97M-V's.", "its_parts_kJ_per_mol": {"ωB97M-V electronic energy": 39.0, "spin–orbit shift": 0.0, "PBE0-D3(BJ) zero-point energy": -3.4, "heating to 298 K": -2.5}, "PBE0-D3(BJ)_entropy_at_298_K_J_per_mol_K": 205, "ωB97M-V_Gibbs_energy_at_1_bar_kJ_per_mol": {"298 K": -28, "500 K": -73, "700 K": -118}, "D3(BJ)_dispersion's_part_of_PBE0's_value_kJ_per_mol": 41.6}, "ceilings_on_the_rate": {"method": "A rough ceiling, as no path was searched: the equilibrium constant, times the rate at which the two products would rejoin if every collision of hard spheres 5 Å across did so, and at most kT/h. A barrier to rejoining, a change of spin or the need to line up makes the real rate lower, perhaps by powers of ten. It's the forward rate alone, in the high-pressure limit, so a small molecule at a reactor's pressure can be far slower, and a surface far faster. The rates aren't checked against measurements, and an error of 10 kJ/mol changes one 8-fold at 300 °C. The methods share their entropies, whose error can be tenfold too, and isn't in the spread.", "200 °C": "In every method it's at the cap that kT/h sets, 10^13.0 per s, so the energies don't limit it.", "300 °C": "In every method it's at the cap that kT/h sets, 10^13.1 per s, so the energies don't limit it.", "400 °C": "In every method it's at the cap that kT/h sets, 10^13.1 per s, so the energies don't limit it."}, "species": [{"species": "[Ti(nPr)4]2", "name": "tetrapropyltitanium dimer", "formula": "C24H56Ti2", "spin": "singlet", "starts_relaxed": {"by the learned potential": 144, "by DFT, until clearly higher": 3}, "in_PBE0-D3(BJ)": {"bonds_to_the_centre": [{"ligand": "nPr", "count": 8, "distances_Å": {"Ti–C": 2.075}, "bond_order": 0.86, "relaxed_force_constant_N_per_m": 184, "ligand's_intrinsic_charge_e": -0.35}], "angles_degrees": {"C–Ti–C": [107, 109, 110, 111]}, "distance_between_the_centres_Å": 5.076, "bond_order_between_the_centres": 0.0, "centre's_charge_e": {"intrinsic": 1.39, "Bader": 1.92}, "dipole_moment_D": 0.33, "highest_filled_level_eV": -6.8, "orbital_gap_eV": 5.63, "zero_point_energy_kJ_per_mol": 1933.3, "entropy_at_298_K_J_per_mol_K": 1063, "strongest_harmonic_infrared_bands_[cm⁻¹,km/mol]": [[566, 125], [3036, 326], [3064, 127], [3110, 286], [3115, 302]], "atoms_Å": "Ti 0.000 0.000 0.000; C 1.826 -2.327 -3.325; C 1.208 -1.170 -2.551; C 0.966 -1.485 -1.081; H 2.790 -2.612 -2.896; H 1.985 -2.072 -4.376; H 1.177 -3.205 -3.285; H 0.267 -0.890 -3.035; H 1.857 -0.292 -2.639; H 0.359 -2.396 -0.972; H 1.914 -1.685 -0.560; C -1.628 1.539 -2.954; C -2.288 1.520 -1.586; C -1.901 0.306 -0.758; H -0.539 1.569 -2.874; H -1.887 0.642 -3.522; H -1.941 2.406 -3.539; H -3.377 1.557 -1.721; H -2.033 2.438 -1.046; H -2.091 -0.620 -1.324; H -2.501 0.240 0.162; C 1.164 4.183 0.671; C 0.584 2.791 0.890; C 1.089 1.755 -0.106; H 2.253 4.164 0.752; H 0.782 4.899 1.402; H 0.915 4.553 -0.326; H 0.811 2.463 1.909; H -0.511 2.861 0.840; H 2.161 1.559 0.026; H 0.953 2.108 -1.139; C -1.098 -0.469 4.322; C -1.234 -0.080 2.856; C -0.082 -0.561 1.988; H -1.944 -0.113 4.915; H -0.184 -0.050 4.752; H -1.043 -1.555 4.431; H -1.326 1.010 2.784; H -2.177 -0.482 2.472; H -0.017 -1.659 1.988; H 0.879 -0.193 2.382; Ti -4.295 -2.532 -0.952; C -5.744 -1.674 2.139; C -5.350 -0.535 1.212; C -5.402 -0.922 -0.259; H -5.057 -2.520 2.047; H -5.740 -1.362 3.185; H -6.746 -2.040 1.904; H -6.004 0.323 1.408; H -4.341 -0.196 1.468; H -5.108 -0.084 -0.907; H -6.430 -1.194 -0.548; C -1.470 -4.425 2.001; C -2.685 -4.295 1.092; C -2.719 -2.990 0.314; H -1.455 -3.622 2.742; H -0.545 -4.357 1.424; H -1.464 -5.377 2.537; H -2.703 -5.141 0.397; H -3.593 -4.393 1.697; H -2.691 -2.130 1.002; H -1.829 -2.900 -0.327; C -5.629 -6.664 -1.658; C -4.916 -5.331 -1.844; C -5.526 -4.194 -1.034; H -6.679 -6.584 -1.946; H -5.172 -7.454 -2.258; H -5.598 -6.975 -0.611; H -4.921 -5.065 -2.906; H -3.860 -5.463 -1.579; H -6.526 -3.934 -1.398; H -5.637 -4.485 0.023; C -1.981 -2.578 -4.780; C -2.323 -2.796 -3.312; C -3.653 -2.184 -2.895; H -1.019 -3.025 -5.041; H -2.745 -3.014 -5.427; H -1.928 -1.511 -5.010; H -2.328 -3.872 -3.104; H -1.516 -2.383 -2.698; H -3.666 -1.101 -3.077; H -4.475 -2.608 -3.495"}}, {"species": "Ti(nPr)4", "name": "tetrapropyltitanium", "formula": "C12H28Ti", "spin": "singlet", "starts_relaxed": {"by the learned potential": 48, "by DFT, until clearly higher": 2}, "in_PBE0-D3(BJ)": {"bonds_to_the_centre": [{"ligand": "nPr", "count": 4, "distances_Å": {"Ti–C": 2.07}, "bond_order": 0.86, "relaxed_force_constant_N_per_m": 180, "ligand's_intrinsic_charge_e": -0.34}], "angles_degrees": {"C–Ti–C": [108, 109, 110, 112]}, "centre's_charge_e": {"intrinsic": 1.39, "Bader": 1.92}, "dipole_moment_D": 0.17, "highest_filled_level_eV": -6.83, "orbital_gap_eV": 5.7, "zero_point_energy_kJ_per_mol": 964.9, "entropy_at_298_K_J_per_mol_K": 634, "strongest_harmonic_infrared_bands_[cm⁻¹,km/mol]": [[531, 86], [3013, 97], [3036, 155], [3102, 92], [3115, 216]], "atoms_Å": "Ti 0.000 0.000 0.000; C -0.821 0.024 3.471; C -0.799 1.337 2.704; C -1.176 1.169 1.239; H -1.804 -0.448 3.407; H -0.589 0.170 4.528; H -0.092 -0.687 3.070; H -1.478 2.043 3.198; H 0.197 1.785 2.782; H -1.206 2.138 0.718; H -2.185 0.738 1.145; C 0.662 0.415 -4.350; C 0.621 -0.154 -2.937; C -0.049 0.768 -1.926; H 1.147 -0.271 -5.049; H -0.348 0.612 -4.716; H 1.209 1.360 -4.370; H 0.103 -1.119 -2.959; H 1.646 -0.375 -2.618; H -1.098 0.954 -2.196; H 0.449 1.748 -1.903; C -2.676 -3.454 -0.820; C -2.126 -2.034 -0.786; C -0.790 -1.915 -0.064; H -1.979 -4.126 -1.326; H -2.824 -3.837 0.193; H -3.634 -3.505 -1.343; H -2.027 -1.668 -1.814; H -2.865 -1.380 -0.309; H -0.879 -2.253 0.979; H -0.031 -2.555 -0.537; C 2.530 2.388 0.586; C 2.910 0.992 0.119; C 1.968 -0.081 0.651; H 1.526 2.666 0.252; H 2.537 2.449 1.677; H 3.221 3.143 0.206; H 3.942 0.786 0.427; H 2.923 0.968 -0.976; H 1.935 -0.055 1.751; H 2.310 -1.089 0.373"}}], "notes_on_the_results": {"remarks": ["The lowest dimer found is a loose pair, with no bonded bridge."]}, "run_times": ["search over shapes, conformers and spins, with the learned potential OrbMol-v2, 2 runs (41 to 82 atoms): 498 to 5,605 s each on 4 vCPUs (AMD EPYC).", "PBE0-D3(BJ) relaxations and vibrations, in the DFT code (82 atoms): 199 s on one H200.", "single points in four functionals, with PBE0's charges and bond orders, in the DFT code (82 atoms): 61 s on one H200.", "PBE0-D3(BJ) relaxations and vibrations, in the DFT code (41 atoms): 594 s on 16 vCPUs (AMD EPYC).", "single points in four functionals, with PBE0's charges and bond orders, in the DFT code (41 atoms): 375 s on 16 vCPUs (AMD EPYC)."]}